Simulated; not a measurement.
{"fragment": "SiHCl2", "formula": "SiHCl2", "covered_by": "CH3*, 14 in the cell, or 10.3 a nm²", "face": "C54-TiSi₂(111)", "about": "Part of a network of reactions for the thermal atomic layer deposition of TiSi2 on itself. The slab was cut from the crystal at rev-vdW-DF2's lattice (a = 4.805, b = 8.267, c = 8.541 Å), and is 6.9 Å thick, with its lowest 42% of atoms held and Si outermost. In rev-vdW-DF2 it had the lowest surface energy of 26 endings of 9 low-index faces that aren't polar, each in its smallest cell, at chemical potentials midway between those of the film's equilibria with its two neighbouring solids. In rev-vdW-DF2's tests of this slab with Cl, CO and an adatom, a finer k-mesh than the energies' moved an energy of adsorption by up to 0.01 eV (1.1%), a wider cell (where the site was the same) by 0.006 eV (0.5%), and more held layers by 0.04 eV (3.5%), where the percentages are of those energies' mean size. The film is taken to be this form of the crystal, though it may grow in another, or be amorphous.", "method": "Plane-wave PAW DFT in our DFT code. rev-vdW-DF2 made the structures and vibrations, from starts that learned potentials proposed, and r²SCAN+rVV10, optB88-vdW and RPBE are single points on those structures. optB88-vdW is close kin to rev-vdW-DF2, so their agreement shows little. RPBE has no dispersion, so it binds large fragments too weakly, to the slab and to each other. A star marks what is adsorbed. Energies are electronic, with no zero-point energy unless they say so. PET-MAD ran with D3 dispersion. The slab is Ti24Si48, with its lowest 30 atoms held, in a cell of 1.36 nm² by 25 Å, with a dipole correction. Its k-mesh is 2×2 shifted for structures and 3×3 for energies, which are extrapolated from a Gaussian smearing of 0.2 eV. Each energy had a search for lower electronic states. rev-vdW-DF2's also tested for a magnet, and the other methods have spin only where it found one. In a bond or a structure the slab's atoms are marked (s) and the layer's (l), and z is from the slab's highest atom under the layer alone. Atoms count as bonded within 1.22 times the sum of their covalent radii plus 0.1 Å, and hollows of different stacking aren't told apart. Wavenumbers are with the slab held still, so by the reduced mass the stretch of a bond to one of its atoms is too low, by up to about half where that atom is much the lighter. The layer is held still too, so the stretch of a heavy atom's bond to one of its light atoms can be several times too low. The layer's copies are spectators, and whatever the equation names is added to them. Every structure has that same count, which stay whole on the slab but are arranged anew, and its energy is taken against the layer alone, as its own search arranged it, which needn't be the lowest way. What is added can squeeze the spectators into the rest of a small cell, which can cost more than on a wide face at this coverage. Only a metal atom that is added, bare or in a complex, may bond to spectators, and not if one of its ligands is their like. Any other bond to one counts as another species, and so as another step. Whether such a layer would form, or last at a process's temperature, isn't tested here.", "the_layer_alone_in_rev-vdW-DF2": {"copies_by_their_bonds": {"C to 1 Si": 9, "C to 1 Si and 1 Ti; H to 1 Ti": 3, "C to 1 Si and 1 Ti": 1, "C to 1 Si and 2 Ti; H to 1 Ti (×2)": 1}, "it_rebuilds_the_face": "It moves atoms of the slab by up to about 1.6 Å."}, "known_errors": ["Against 9 binding energies of H, O and small molecules on Ru, Rh and Ir, derived from measurements, the mean absolute error was 0.33 eV (29% of the mean size) in rev-vdW-DF2, 0.49 (43%) in r²SCAN+rVV10, 0.33 (29%) in optB88-vdW and 0.29 (25%) in RPBE. In rev-vdW-DF2, all of them were too strong. RPBE's error is mostly that of NH₃ and two alkanes, which it binds too weakly or not at all. In rev-vdW-DF2, 7 differences between them of over 0.2 eV (0.61 on average) were 25% off, and 100% had the right sign. So rev-vdW-DF2 missed our pass mark (0.2 eV and 25%, with differences under 50% off and 85% right in sign). Trends between faces are barely tested. No measured case had a halogen, a precursor or a large ligand, or was on Mo or a compound.", "That check is of clean faces. Among spectators only two values were checked, water's binding among O on Ru and CO's barrier to burning among O on Rh (with 0.44 of a layer, against the measured 0.5), and the mean absolute error was 0.18 eV (20% of the mean size) in rev-vdW-DF2, 0.33 (37%) in r²SCAN+rVV10, 0.18 (21%) in optB88-vdW and 0.27 (30%) in RPBE. These are too few for a pass.", "A lower arrangement may exist. A fragment that is no step's reactant has seldom had such a start.", "Of 161 random states and tops on covered faces, a search twice as long from another seed found one lower by over 0.1 eV for 29 (18%), by 1.12 eV at most, and only a higher one for 25. It found one for 1 of the 2 that had none.", "In 14 random cases with no spin in the narrower cells, VASP's r²SCAN+rVV10 gave the saddles' heights over their two ends within 0.008 eV of this program's on average (1.0% of their mean size), and 0.04 eV at worst."], "search": "The learned potential PET-MAD relaxed 124 starts, and then 64 changes to the lowest. One more had DFT's state on the clean face, held while the spectators settled. Some were set aside, as two spectators came within bonding distance (48 starts); one of the slab's atoms left its site (19 starts); it broke up (4 starts); a spectator broke up (2 starts); a spectator rose out of contact with the slab (1 start). Another learned potential relaxed the lowest again. DFT relaxed 6 of the proposed structures.", "reaction": "2 HCl(g) + SiH4(g) → SiHCl2* + 2.5 H2(g)", "its_energy_eV": {"covered": {"rev-vdW-DF2": -0.7, "r²SCAN+rVV10": -0.6, "optB88-vdW": -0.78, "RPBE": 0.12, "range": "0.90 eV, 164% of their mean size (0.18 eV without RPBE)", "signs": "differ, but only by RPBE's"}, "clean": {"rev-vdW-DF2": -2.3, "r²SCAN+rVV10": -2.29, "optB88-vdW": -2.34, "RPBE": -1.38}}, "rise_from_the_clean_face_eV": {"rev-vdW-DF2": 1.6, "r²SCAN+rVV10": 1.69, "optB88-vdW": 1.56, "RPBE": 1.5, "range": "0.19 eV, 12% of their mean size (0.13 eV without RPBE)", "signs": "agree"}, "in_rev-vdW-DF2": {"bonded": "it lies clear of the slab", "bonded_on_the_clean_face": "Si to 1 Ti", "bonds_to_the_slab_Å": "none, and the nearest contact is 4.75 Å", "own_bonds_Å": {"Cl1–Si2": 2.15, "Si2–H3": 1.52, "Si2–Cl4": 2.15}, "bader_charge_e": -0.48, "bader_charges_e": {"Cl1": -0.75, "Si2": 1.64, "H3": -0.62, "Cl4": -0.74}, "work_function_eV": {"the_layer_alone": 3.66, "with_it": 4.97}, "wavenumbers_cm-1": "25 34 41 53 63 105 160 394 434 645 700 2001", "to_the_nearest_spectators_Å": ["Si2–H(l) 2.48", "Cl1–H(l) 2.81", "Si2–H(l) 2.99"], "structure_Å": "Cl1 0.00 0.00 4.44; Si2 -1.89 0.86 3.89; H3 -2.70 0.52 5.12; Cl4 -1.60 2.97 4.23; H(l) -2.01 0.10 1.53; H(l) -0.90 -1.71 2.41; H(l) 0.28 1.84 2.07"}, "notes": ["SiHCl2* is bound differently on the clean face (Si to 1 Ti), so the two faces' values are of unlike states."], "doubts": ["Some of these results are doubtful; see the notes after them."], "notes_on_the_results": {"doubts": ["SiHCl2*, with the layer, moves an atom of the slab by about 1.62 Å, so it doesn't simply lie on the face as that was cut.", "SiHCl2* has no bond to the surface, but a Bader charge of -0.48 e in rev-vdW-DF2. The energy of such a transfer of charge depends on the cell's area, and these functionals tend to overstate it."]}, "run_times": ["a search for a fragment's layers with the learned potential PET-MAD (168 atoms): 6,295 s on 16 vCPUs (AMD EPYC).", "anneals by molecular dynamics, and relaxations with a learned potential, and not DFT (128 atoms): 128 s on one shared H100.", "relaxations with a learned potential, and not DFT, 2 runs (128 to 132 atoms): 1 to 2 s each on one shared H100.", "rev-vdW-DF2 relaxation of a slab in our DFT code, 11 runs (128 to 132 atoms): 101 to 540 s each on 16 vCPUs (AMD EPYC, Intel Xeon).", "rev-vdW-DF2 single point on a slab in our DFT code, with a search for lower electronic states, 4 runs (128 to 132 atoms): 44 to 334 s each on 16 vCPUs (AMD EPYC, Intel Xeon).", "a search for a fragment's poses with the learned potential PET-MAD (76 atoms): 441 s on 16 vCPUs (AMD EPYC).", "a search for a fragment's poses among spectators with the learned potential PET-MAD (132 atoms): 1,865 s on 16 vCPUs (Intel Xeon).", "a search for spectators' places around a held fragment with the learned potential PET-MAD (132 atoms): 502 s on 16 vCPUs (Intel Xeon).", "r²SCAN+rVV10 single point on a slab in our DFT code, with a search for lower electronic states, 2 runs (128 to 132 atoms): 161 to 187 s each on 16 vCPUs (AMD EPYC, Intel Xeon).", "optB88-vdW single point on a slab in our DFT code, with a search for lower electronic states, 2 runs (128 to 132 atoms): 54 to 80 s each on 16 vCPUs (AMD EPYC, Intel Xeon).", "RPBE single point on a slab in our DFT code, with a search for lower electronic states, 2 runs (128 to 132 atoms): 37 to 46 s each on 16 vCPUs (AMD EPYC, Intel Xeon).", "rev-vdW-DF2 force constants of an adsorbate by finite differences in our DFT code (132 atoms): 414 s on 16 vCPUs (Intel Xeon)."]}